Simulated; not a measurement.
{"formula": "GaV4Se8", "space_group": "F-43m", "property": "the band gap in the modified Becke–Johnson potential, a semilocal stand-in for a hybrid", "method": {"name": "the mBJ potential, starting from the crystal as relaxed in r²SCAN", "program": "VASP 6.6.1", "run_in": "mBJ", "in_general": "Tran and Blaha's potential (2009) is made for gaps. It is self-consistent on the ground state's structure and magnetic order, without spin–orbit coupling. In our tests against measured gaps, it erred by 0.2 eV without bias for 29 common s–p semiconductors, where r²SCAN was 0.55 too low. mBJ averaged 0.7 too low for wide-gap insulators, 0.4 for empty d shells and 1.3 for copper(I). Open d shells can be far off. VASP gives the potential and its levels, and our own scripts find the band edges.", "caveats": ["The ground state's runs didn't search the filling of the open d or f shell, so a state of lower energy, perhaps with a gap, may have been missed.", "The authors of mBJ fitted its two parameters to the measured band gaps of 23 solids, and this crystal may have been among them."]}, "values": {"band_gap_in_mBJ_in_eV": 0, "excess_of_the_least_direct_gap_over_the_band_gap_in_mBJ_in_eV": null}, "structure": {"cell": {"a": 10.202}, "sites": [["Ga", "4a", 0, 0, 0], ["V", "16e", 0.396, 0.396, 0.396], ["Se", "16e", 0.1365, 0.1365, 0.1365], ["Se", "16e", 0.6307, 0.6307, 0.6307]], "relaxed_in": "r²SCAN", "starting_structure": "a measured one from the Crystallography Open Database"}, "notes_on_the_results": {"notes": ["Band gap in mBJ, by VASP, on the structure and in the magnetic order that r²SCAN gave: none, or under 0.05 eV, as the valence and conduction bands touch or nearly do. It is a half-metal, with a gap of 1.25 eV in the majority spin. It keeps the ground state's symmetry and order of moments, so a gapped state with the orbitals or the charges ordered otherwise would be missed.", "The potential's strength c, which follows from the cell's mean of |∇ρ|/ρ, is 1.24. Becke and Johnson's own potential has c = 1.", "Band gap in r²SCAN itself, by our DFT code in the ground state: none, or under 0.05 eV, as the valence and conduction bands touch or nearly do.", "Moments within atomic spheres in mBJ: V 1.20 μB (r²SCAN has 1.28)."]}, "run_times": {"this_calculation": ["VASP, mBJ ground state and band-edge search, including its r²SCAN start (13 atoms, 5×5×5 k-mesh, spin-polarised): 27 min on 16 vCPUs (Intel Xeon)."]}}